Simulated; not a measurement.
{"formula": "BaPtAs", "space_group": "I4_1md", "property": "Bader charges", "method": {"name": "r²SCAN+rVV10, with Bader's analysis of the density", "program": "our DFT code", "known_error": "In our tests on over 100 crystals, our DFT code's and VASP's mean charges of an element differed by 0.01 e in the median, and by about 0.3 e at most, in perchlorates, where our DFT code's match a calculation with all the electrons."}, "notes": ["A Bader charge is not an oxidation state: in a salt it's usually smaller, and in an alloy it also counts how the atoms share the space.", "Our own script averages the atoms' charges, and gives any maximum of the density on a bond between two like atoms of a non-metal or metalloid to those atoms.", "Electrons between the atoms, as in an electride, count as an atom's unless the density has a maximum there.", "The values leave out spin–orbit coupling."], "values": {"mean_charges_e": {"Ba": 1.32, "Pt": -0.81, "As": -0.51}, "mean_basin_volumes_Å3": {"Ba": 24.7, "Pt": 26.6, "As": 23.9}}, "structure": {"cell": {"a": 4.469, "c": 15.066}, "sites": [["Ba", "4a", 0, 0, 0], ["Pt", "4a", 0, 0, 0.4145], ["As", "4a", 0, 0, 0.5814]], "relaxed_in": "r²SCAN+rVV10", "starting_structure": "a calculated one from the Alexandria database"}, "ground_state": {"method": "r²SCAN+rVV10", "program": "our DFT code", "energy_above_hull_meV_per_atom": 37, "magnetic_order": "none"}, "notes_on_the_results": {"notes": ["The remaining notes are on the crystal's structure and ground state.", "The crystal lies 37 meV per atom above another structure of this formula, one from the Materials Project in space group P2_13."]}, "run_times": {"this_property": ["Our DFT code, r²SCAN+rVV10 single point with Bader charges (6 atoms, 576 k-points): 58 s on 4 vCPUs (Intel Xeon)."]}}